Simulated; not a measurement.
{"formula": "BaCa2MgSi2O8", "space_group": "P-3m1", "property": "Seebeck coefficient against doping and temperature", "of": {"carriers": "electrons"}, "method": {"name": "Boltzmann equation at a constant relaxation time, on HSE06's bands with spin–orbit coupling, as our own script fitted them to its levels and r²SCAN's", "program": "The DFT code and BoltzTraP2 26.3.1", "known_error": "In our only tests with gaps over 1 eV in r²SCAN, on three oxides and TiCoSb, whose gaps reach 2.2 eV, it fell short of all 14 measured coefficients, typically by a third."}, "notes": ["BoltzTraP2 interpolated the bands from 112 k-points that symmetry leaves distinct, and misses further points near the edges by about 1 meV.", "Each mass is that of one parabolic band with as many electrons and the same conductivity or Seebeck coefficient.", "The values without an axis are for grains of all orientations side by side.", "While one sign of carrier conducts, the coefficient depends on how the relaxation time changes with energy, and not on its length. The second set of values has scattering in proportion to the density of states, which in doped crystals missed measurements by more, nearly always falling short, and sometimes had the wrong sign.", "Doping only moves the Fermi level in the static crystal's bands, which is crude at 10²¹ per cm³. Phonon drag and polarons are left out, and whether the crystal can be so doped or so heated isn't calculated.", "The remaining notes are on the crystal's structure and ground state.", "The gap in r²SCAN is typically 20 to 30% too narrow, by our tests."], "caution": "Some of these results are doubtful; see the notes after them.", "values": {"net_doping_per_cm3": [1e+18, 1e+19, 1e+20, 1e+21], "seebeck_coefficient_microvolt_per_K": {"300 K": [-384, -196, -60, null], "600 K": [-476, -281, -117, null], "900 K": [-534, -338, -161, null]}, "seebeck_coefficient_with_scattering_by_density_of_states_microvolt_per_K": {"300 K": [-335, -153, -34, null], "600 K": [-425, -232, -80, null], "900 K": [-482, -288, -122, null]}, "seebeck_coefficient_by_axis_microvolt_per_K": {"a": {"300 K": [-385, -196, -60, null], "600 K": [-476, -281, -117, null], "900 K": [-534, -338, -161, null]}, "c": {"300 K": [-383, -195, -59, null], "600 K": [-475, -281, -116, null], "900 K": [-533, -337, -159, null]}}, "conductivity_over_relaxation_time_1e18_per_ohm_m_s": {"300 K": [0.065, 0.64, 5.9, null], "600 K": [0.062, 0.62, 5.9, null], "900 K": [0.061, 0.61, 6.0, null]}, "conductivity_over_relaxation_time_by_axis_1e18_per_ohm_m_s": {"a": {"300 K": [0.071, 0.7, 6.5, null], "600 K": [0.068, 0.68, 6.5, null], "900 K": [0.067, 0.67, 6.5, null]}, "c": {"300 K": [0.053, 0.52, 4.8, null], "600 K": [0.051, 0.5, 4.8, null], "900 K": [0.049, 0.49, 4.8, null]}}, "fermi_level_above_the_conduction_band_bottom_eV": {"300 K": [-0.05, 0.02, 0.17, null], "600 K": [-0.16, -0.03, 0.16, null], "900 K": [-0.28, -0.1, 0.14, null]}, "conductivity_mass_in_electron_masses": {"300 K": [0.43, 0.44, 0.48, null], "600 K": [0.45, 0.45, 0.48, null], "900 K": [0.46, 0.46, 0.47, null]}, "seebeck_mass_in_electron_masses": {"300 K": [0.43, 0.43, 0.44, null], "600 K": [0.44, 0.44, 0.47, null], "900 K": [0.46, 0.46, 0.48, null]}, "highest_power_factor_over_relaxation_time_1e10_W_per_m_K2_s": {"300 K": 2.7, "600 K": 8.8, "900 K": 17}, "doping_at_that_power_factor_per_cm3": {"300 K": 2e+19, "600 K": 3e+20, "900 K": 2e+20}, "seebeck_coefficient_at_that_power_factor_microvolt_per_K": {"300 K": -138, "600 K": -75, "900 K": -108}, "with_a_coefficient_of_at_least_100_microvolt_per_K": {"highest_power_factor_over_relaxation_time_1e10_W_per_m_K2_s": {"600 K": 8.3}, "doping_at_that_power_factor_per_cm3": {"600 K": 1e+20}, "seebeck_coefficient_at_that_power_factor_microvolt_per_K": {"600 K": -100}}, "gap_of_these_bands_eV": 6.59}, "structure": {"cell": {"a": 5.433, "c": 6.773}, "sites": [["Ba", "1a", 0, 0, 0], ["Ca", "2d", "1/3", "2/3", 0.3449], ["Mg", "1b", 0, 0, 0.5], ["Si", "2d", "1/3", "2/3", 0.7773], ["O", "2d", "1/3", "2/3", 0.0147], ["O", "6i", 0.1754, 0.8246, 0.6769]], "relaxed_in": "r²SCAN", "starting_structure": "a calculated one from the Alexandria database"}, "ground_state": {"method": "r²SCAN", "program": "dft", "energy_above_hull_meV_per_atom": 18, "magnetic_order": "none"}, "notes_on_the_results": {"notes": ["The bands are r²SCAN's, corrected by a fit to HSE06's own levels at 54 k-points. Near the edges the fit misses a point that is left out of it by about 6 meV, on average.", "The bands have a gap of 6.59 eV, against a gap of 5.69 eV in r²SCAN with spin–orbit coupling.", "Within 0.3 eV of their bottom, the conduction bands have minima at Γ (one valley).", "A null Seebeck coefficient at one doping is where the Fermi level would lie over 0.5 eV beyond the gap, which wasn't calculated.", "The highest power factor is sought among the dopings of 10¹⁷ to 10²¹ per cm³ that give the coefficient the carriers' own sign, and leave the Fermi level within 0.5 eV of the gap. At 600 K its coefficient is under 100 μV/K in size, so the carriers' own conduction of heat would leave a poor thermoelectric.", "The remaining notes are on the crystal's structure and ground state.", "The crystal lies 18 meV per atom above another structure of this formula, a measured one (COD 1544333) in space group P-3."]}, "run_times": {"this_property": ["r²SCAN+SOC single point with band energies, 4 runs (14 atoms, 72 k-points): from 6 s (bands at 6 k-points) to 23 s (bands at 80 k-points) on 16 vCPUs, summing to 59 s.", "Gaussian-process model of a hybrid's correction to the bands, 3 runs: 1 to 2 s each on 4 vCPUs (AMD EPYC), summing to 4 s.", "HSE06+SOC single point with band energies, 2 runs (14 atoms, 18 k-points, light settings): 2.0 min (bands at 20 k-points) and 2.5 min (bands at 28 k-points) on 16 vCPUs (Intel Xeon).", "BoltzTraP2, band interpolation and Boltzmann transport (14 atoms, 12 bands, 112 irreducible k-points): 5 s on 4 vCPUs (AMD EPYC).", "BoltzTraP2, band interpolation and search for valleys (14 atoms, 12 bands, 112 irreducible k-points): 3 s on 4 vCPUs (AMD EPYC).", "Together these used 89 vCPU-minutes."]}}